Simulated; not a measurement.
{"property": "adsorption energy", "adsorbate": "N", "adsorbate_name": "nitrogen atom", "adsorbate_formula": "N", "surface": "bare Re(0001)", "series": ["Adsorption of single atoms on bare Re(0001), changing the element", "Adsorption of NHx on bare Re(0001), changing the number of H", "Adsorption of N on the close-packed faces of bare metals, changing the metal"], "definition": "The energy of the slab with one adsorbate, less those of the relaxed clean slab and the free adsorbate, so that a negative one means binding. It has no zero-point, thermal or spin–orbit term.", "method": "Plane-wave PAW DFT, with a dipole correction and Gaussian smearing of 0.2 eV, extrapolated to none. r²SCAN+rVV10 relaxed the slabs at a cutoff of 570 eV with a shifted 2×2 mesh, and their energies are single points with a Γ-centred 3×3 mesh. rev-vdW-DF2, vdW-DF2 and RPBE each relaxed the lowest structure and its references again, with no search of its own (so a looser form may be lower in it) and with the slab scaled to its own lattice, at 510 eV (570 for vdW-DF2). The free adsorbate is in a box, at Γ with 0.01 eV of smearing. The DFT code's cutoffs are the middle of a smooth edge, and its single points have its search for lower electronic states. The slab's runs have no spin, and that with the adsorbate was tested for a magnetic state.", "slab": "The slab was cut from the bulk crystal, with 4 atomic layers. The lowest 2 are held at the bulk's places. Its cell has 64 Re, and one adsorbate on one side, which is 0.95 per nm².", "search": "The learned potential PET-MAD with D3 and another learned potential proposed poses from 128 starts and 8 further moves. DFT took a few steps in 3 trials, and went on to relax 2. The search didn't look for reactions with the surface or for sites beneath it, which may lie lower. Starts were put in contact, so a barrier may lie between the gas and a structure here.", "known_errors": "Against 21 measured energies of atoms, CH₃, CO and NO on late transition metals, most at a higher coverage than ours, r²SCAN+rVV10 failed our check. It missed them by 0.55 eV on average (23% of their mean), always binding too strongly, and changes between like cases by 0.14 eV (38%). The other methods' errors in the energies were 20% in rev-vdW-DF2, 8% in vdW-DF2 and 8% in RPBE. For CO and NO alone r²SCAN+rVV10's error was 51%, and it put CO on another site on 4 of 5 metals where it is measured on top. Against the RPA on its own structures, on Cu, Ru, Mo and TiN, r²SCAN+rVV10 bound molecules more strongly by 0.42 eV on average (44%, in 38 cases), and atoms and radicals by 0.45 eV (12%, in 17). rev-vdW-DF2 did so by 21% and 13%. In 70 random cases, two searches that were at least as thorough as this one differed by over 0.05 eV in five (by up to 1.2 eV, or about 50%), and in a sixth only one of them found a minimum with the molecule whole. So a lower structure is missed in a few per cent or more. In 25 cases, 1.3 to 2 times the area moved the energy by 0.02 eV on average (1%), and 0.19 at most. On ten metallic faces two more held layers moved CO's and O's energies by 0.06 eV on average (2%), and by 0.13 at most.", "adsorption_energy_eV": {"r²SCAN+rVV10": -6.49, "rev-vdW-DF2": -6.72, "vdW-DF2": -6.2, "RPBE": -6.23}, "agreement": "The 4 functionals agree on the sign. They span 0.52 eV, or 8% of r²SCAN+rVV10's value.", "the_same_from_half_of_N2_eV": {"r²SCAN+rVV10": -1.69, "rev-vdW-DF2": -1.57, "vdW-DF2": -1.09, "RPBE": -1.17}, "in_r²SCAN+rVV10": {"geometry": {"about": "A bond here is a distance within 0.4 Å of the sum of two covalent radii, or 0.3 Å with H.", "binding": "It is bonded to 3 Re of the surface, in a hollow with an atom of the next layer beneath it.", "bonds_to_the_surface": {"adsorbate N to surface Re": {"ang": [1.95, 1.96, 1.96], "bond_index_ICOBI": [0.8, 0.78, 0.78]}}, "height_of_its_lowest_N_over_the_outermost_Re_ang": 1.13, "largest_move_in_the_slab_but_for_H_ang": {"Re": 0.09}, "shortest_distance_to_its_periodic_images_ang": 11.01}, "parts_of_the_energy_eV": {"straining_the_slab": 0.23, "joining_the_two_in_those_shapes": -6.72}, "rVV10's_term_within_the_whole_eV": -0.13, "bader_charges_e": {"net_on_the_adsorbate's_atoms": -1.17, "at_its_closest_bonds_before_and_after": {"surface Re": [-0.08, 0.31]}}, "work_function_clean_and_covered_eV": [5.11, 5.14], "d_band_centre_of_the_clean_site_from_the_fermi_level_eV": {"Re": -0.39}, "moments_muB": {"free_adsorbate": 3.0, "clean_slab": 0.0, "slab_with_the_adsorbate": 0.0, "of_which_on_the_adsorbate_by_hirshfeld": 0.0}, "vibrations": {"about": "Harmonic and unscaled. The slab is fixed. Modes against the surface are rough, and those under 100 cm⁻¹ aren't listed.", "adsorbed_per_cm": [609, 464, 451], "change_of_zero_point_energy_on_adsorption_eV": 0.09}, "other_relaxed_structures": [{"binding": "It is bonded to 3 Re of the surface, in a hollow with no atom of the next layer beneath it.", "closest_bonds": ["adsorbate N to surface Re, 1.95 Å", "adsorbate N to surface Re, 1.96 Å"], "energy_from_the_same_zero_eV": -6.26}], "structure": {"about": "In Å, from the slab's nearest atom, with z along the outward normal.", "cell_ang": [[11.006, 0.0, 0.0], [-5.503, 9.532, 0.0], [0.0, 0.0, 24.0]], "adsorbate": ["N -1.42 0.82 1.06"], "nearest_atoms_of_the_slab": ["Re 0.00 0.00 0.00", "Re -2.84 0.00 -0.01", "Re -1.42 2.46 -0.01", "Re -1.42 0.82 -2.11", "Re -1.42 -2.39 -0.10", "Re 1.36 2.42 -0.10", "Re -4.20 2.43 -0.10", "Re -0.05 -1.57 -2.18", "Re 1.33 0.83 -2.18", "Re -2.80 -1.57 -2.18"]}}, "as_the_other_functionals_relaxed_it": {"rev-vdW-DF2": {"lattice_longer_by_percent": 0.5, "bond_from_its_N_to_Re_ang": 1.96}, "vdW-DF2": {"lattice_longer_by_percent": 3.0, "bond_from_its_N_to_Re_ang": 1.99}, "RPBE": {"lattice_longer_by_percent": 1.2, "bond_from_its_N_to_Re_ang": 1.97}}, "orbital_levels_from_the_vacuum_eV": {"about": "An empty level within 1.2 eV of the vacuum is left out.", "r²SCAN+rVV10": {"free_adsorbate": {"highest_filled": -8.85, "lowest_empty": -3.11}}}, "runs_below": "They are those on the slab with its adsorbate, and any that ran out of memory. The references' had like inputs, and are left out with their warnings. The first steps were stopped after six on purpose, which the DFT code can call a failure.", "run_times": ["relaxations with a learned potential, and not DFT (65 atoms): 5 s on one shared H100.", "search for poses with the learned potential PET-MAD-S 1.6.0 and D3 (65 atoms): 332 s on 16 vCPUs (AMD EPYC).", "r²SCAN+rVV10 first steps from several poses in the DFT code (65 atoms): 563 s on 8 vCPUs (Intel Xeon).", "r²SCAN+rVV10 forces at displaced structures, for vibrations, in the DFT code (65 atoms): 566 s on 8 vCPUs (Intel Xeon).", "r²SCAN+rVV10 single point (65 atoms): 1,236 s on 16 vCPUs (Intel Xeon).", "r²SCAN+rVV10 single point (65 atoms): 281 s on 8 vCPUs (AMD EPYC).", "rev-vdW-DF2 relaxation (65 atoms): 100 s on 8 vCPUs (AMD EPYC).", "rev-vdW-DF2 single point (65 atoms): 256 s on 8 vCPUs (Intel Xeon).", "vdW-DF2 relaxation (65 atoms): 127 s on 8 vCPUs (AMD EPYC).", "vdW-DF2 single point (65 atoms): 200 s on 8 vCPUs (Intel Xeon).", "RPBE relaxation (65 atoms): 84 s on 8 vCPUs (AMD EPYC).", "RPBE single point (65 atoms): 107 s on 8 vCPUs (Intel Xeon)."]}